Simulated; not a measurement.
{"material": "Ca on AlAs(110)", "family": "semiconductors under one contact", "design": {"semiconductor": "AlAs", "face": "(110)", "contact": "Ca"}, "name": "Ca on AlAs(110)", "semiconductor": "AlAs", "semiconductor_face": "(110)", "contact": "Ca", "contact_structure": "fcc", "contact_space_group": "Fm-3m", "spin": "none, so any magnetic order is left out", "terminating_element": null, "segregated_element": null, "method": "Periodic cells of alternating semiconductor and contact, each with two interfaces and its own orientation of the contact, which takes the strain. The learned potential PET-MAD chose each cell's endings and arrangement. Our DFT code then relaxed all but the semiconductor's middle in r²SCAN (PAW, 480 eV). A barrier joins r²SCAN's Fermi level to the bulk's HSE06 band edges through the electrostatic potential in that middle, with spin–orbit coupling in the valence edge. It and the interface energy are means of the cell's two interfaces. The interface energy is against the bulk semiconductor and the strained contact, whose strain energy is the learned potential's, at the chemical potentials given, which are in the middle of any range that is left free, and against the pure element for any added atoms. That with no reservoir has each cell at the potentials that favour it least, of those that the two crystals allow. A relaxation has settled once its forces are under 0.12 eV/Å and the next step promises under 0.03 eV, or once they are under 0.35 eV/Å and two steps have gained under 0.03 eV.", "check_against_measurements": {"summary": "The calculated electron barriers were compared with 84 published values, for cleanly laid metals and a few silicides on 16 semiconductors, and their difference between two semiconductors under one contact was 0.42 eV off (root mean square), or 0.38 eV without two partly finished cases. Diamond, SiC, GaN and ZnO were then set aside, as their barriers had been 0.6 to 1.2 eV off in separate checks of changing the contact, and on the other eleven it was 0.30 eV off, against 0.58 eV for predicting none, with barriers that were 0.16 eV too low on average, and nearly 0.4 eV on ZnS, ZnTe and CdTe. The difference between two contacts on one III–V crystal was worse than predicting none, and so was that between two nitrides or other such compounds on Si or Ge. On Ge, counting a later comparison, six of the seven contacts that were calculated under 0.35 eV measure 0.49 to 0.60. The ordered alloys, InAs, GaSb, AlSb, AlP, BP, BAs, BeTe, CdSe, the polar faces of CdS, compound contacts on any of these but Si and Ge, hole barriers, interface energies and the effect of changing the face are unchecked.", "properties": {"electron barrier": {"bar": "missed, with an error in a change of 0.42 eV, against a bar of 0.40 and 1.50 for predicting no change, once two partly finished cases are counted", "least_change_taken_as_resolved": "0.45 eV"}}, "failed": {"a barrier's change between two contacts on one III–V crystal": "an error in a change of 0.22 eV, against a bar of 0.40 and 0.17 for predicting no change", "a barrier's change between two nitrides or other such compounds on Si or Ge": "an error in a change of 0.36 eV, against a bar of 0.40 and 0.26 for predicting no change"}}, "notes": ["arsenic's chemical potential is against its layers as r²SCAN relaxed them, which lie much further apart than in grey arsenic", "every interface is clean and at 0 K; the search lets the outer 3 to 4 Å of each crystal mix, which for a reactive metal can take up most or all of the contact, as that may be only 11 Å thick", "the search is short and can miss the lowest arrangement, and the barriers have no image lowering or band bending", "the k-mesh is shifted to leave out the zone's centre, so states at a band's very edge aren't sampled; a negative barrier means that the Fermi level lies in the band, and its size is rough", "VASP supplied the band edges' small steps from the k-mesh to the true extrema, and the spin–orbit shift"], "caution": "Some of these results are doubtful; see the notes after them.", "electron_barrier_eV": 0.47, "hole_barrier_eV": 1.52, "hse06_band_gap_eV": 1.99, "interface_energy_J_per_m2": -2.01, "interface_energy_with_no_reservoir_J_per_m2": -1.46, "values_are": "means over the cells", "cells_without_a_result": 0, "barrier_standard_error_eV": 0.34, "barrier_standard_error_is": "from the difference between a cell's two interfaces", "chemical_potentials_against_the_elements_eV": {"Al": -0.63, "As": -0.63, "Ca": 0.0}, "cells": [{"contact_face": "(110)", "contact_strains_percent": [1.9, 1.9], "area_angstrom2": 45.6, "formula": "Al23As29Ca15", "electron_barrier_eV": 0.44, "hole_barrier_eV": 1.56, "interface_energy_J_per_m2": -2.13, "rough_electron_barriers_at_the_semiconductors_upper_and_lower_faces_from_the_field_in_its_middle_eV": [-0.24, 1.12], "k_mesh": [4, 4, 1], "largest_force_eV_per_angstrom": 0.065, "relaxation_settled": true, "thickest_mixed_layer_angstrom": 4.3, "contact_atoms": 15, "contact_atoms_over_3.6_angstrom_from_the_semiconductors": 2, "structure_from_the_learned_potential": {"lattice_angstrom": [[4.014, 5.676, 0.0], [-4.014, 5.676, 0.0], [-3.256, -0.555, 37.66]], "species": ["As", "As", "Ca", "Ca", "Ca", "Ca", "As", "As", "As", "As", "Al", "Al", "Al", "Al", "As", "As", "Al", "As", "Al", "As", "Al", "As", "Al", "As", "Al", "As", "Al", "As", "Al", "As", "Al", "As", "Al", "As", "Al", "As", "Al", "As", "Al", "As", "Al", "As", "Al", "As", "As", "Al", "As", "Al", "Al", "Al", "As", "As", "Ca", "Al", "As", "Ca", "As", "Ca", "Ca", "Ca", "As", "Ca", "Ca", "Ca", "Ca", "Ca", "Ca"], "cartesian_positions_angstrom": [[1.975, 7.347, -14.702], [-2.051, 7.934, -14.705], [-1.926, 4.829, -14.69], [2.015, 4.804, -13.497], [0.004, 1.914, -12.487], [-0.025, 7.596, -12.482], [-0.727, 4.69, -12.092], [0.748, 10.371, -12.12], [2.008, 6.958, -10.22], [-2.006, 7.382, -10.071], [-3.858, 5.725, -9.912], [-0.151, 5.732, -9.898], [2.009, 8.394, -8.127], [-2.006, 8.583, -8.0], [0.064, 9.901, -7.999], [-0.06, 4.225, -7.995], [0.0, 0.0, -6.021], [-2.007, 7.095, -6.021], [0.0, 5.676, -6.021], [2.007, 7.095, -6.021], [2.007, 2.838, -4.014], [0.0, 9.934, -4.014], [2.007, 8.514, -4.014], [0.0, 4.257, -4.014], [0.0, 0.0, -2.007], [-2.007, 7.095, -2.007], [0.0, 5.676, -2.007], [2.007, 7.095, -2.007], [-2.007, 8.514, 0.0], [0.0, 9.934, 0.0], [-2.007, 2.838, 0.0], [0.0, 4.257, 0.0], [0.0, 0.0, 2.007], [-2.007, 7.095, 2.007], [0.0, 5.676, 2.007], [2.007, 7.095, 2.007], [2.007, 2.838, 4.014], [0.0, 9.934, 4.014], [-2.007, 2.838, 4.014], [0.0, 4.257, 4.014], [0.0, 0.0, 6.021], [-2.007, 7.095, 6.021], [0.0, 5.676, 6.021], [2.007, 7.095, 6.021], [-0.023, 4.16, 7.911], [1.912, 8.485, 8.015], [-0.056, 10.036, 8.161], [-1.982, 8.361, 8.118], [1.382, 5.162, 9.555], [-0.0, 11.556, 10.249], [2.029, 7.341, 10.191], [-1.894, 7.174, 10.334], [-1.374, 4.325, 10.812], [1.922, 3.743, 11.496], [0.128, 10.17, 12.388], [0.182, 7.216, 12.648], [0.208, 4.355, 13.135], [0.253, 1.557, 13.32], [-1.868, 4.37, 15.058], [2.413, 4.368, 14.9], [-1.498, 7.218, 15.148], [0.442, 1.505, 17.162], [0.624, 7.038, 17.058], [2.7, 4.244, 18.817], [-1.432, 4.247, 19.324], [0.734, 1.504, 21.04], [0.72, 7.004, 21.013]]}, "structure_relaxed_in_r2scan": {"lattice_angstrom": [[4.014, 5.676, 0.0], [-4.014, 5.676, 0.0], [-3.291, -0.552, 37.69]], "species": ["As", "As", "Ca", "Ca", "Ca", "Ca", "As", "As", "As", "As", "Al", "Al", "Al", "Al", "As", "As", "Al", "As", "Al", "As", "Al", "As", "Al", "As", "Al", "As", "Al", "As", "Al", "As", "Al", "As", "Al", "As", "Al", "As", "Al", "As", "Al", "As", "Al", "As", "Al", "As", "As", "Al", "As", "Al", "Al", "Al", "As", "As", "Ca", "Al", "As", "Ca", "As", "Ca", "Ca", "Ca", "As", "Ca", "Ca", "Ca", "Ca", "Ca", "Ca"], "cartesian_positions_angstrom": [[1.98, 7.373, -14.675], [-2.04, 7.943, -14.674], [-1.954, 4.852, -14.691], [2.017, 4.82, -13.517], [-0.0, 1.934, -12.51], [-0.022, 7.613, -12.508], [-0.727, 4.706, -12.077], [0.736, 10.385, -12.094], [2.007, 6.966, -10.2], [-2.009, 7.366, -10.06], [-3.865, 5.72, -9.91], [-0.148, 5.727, -9.9], [2.007, 8.395, -8.134], [-2.006, 8.58, -8.007], [0.058, 9.9, -7.985], [-0.057, 4.224, -7.982], [0.0, 0.0, -6.021], [-2.007, 7.095, -6.021], [0.0, 5.676, -6.021], [2.007, 7.095, -6.021], [2.007, 2.838, -4.014], [0.0, 9.934, -4.014], [2.007, 8.514, -4.014], [0.0, 4.257, -4.014], [0.0, 0.0, -2.007], [-2.007, 7.095, -2.007], [0.0, 5.676, -2.007], [2.007, 7.095, -2.007], [-2.007, 8.514, 0.0], [0.0, 9.934, 0.0], [-2.007, 2.838, 0.0], [0.0, 4.257, 0.0], [0.0, 0.0, 2.007], [-2.007, 7.095, 2.007], [0.0, 5.676, 2.007], [2.007, 7.095, 2.007], [2.007, 2.838, 4.014], [0.0, 9.934, 4.014], [-2.007, 2.838, 4.014], [0.0, 4.257, 4.014], [0.0, 0.0, 6.021], [-2.007, 7.095, 6.021], [0.0, 5.676, 6.021], [2.007, 7.095, 6.021], [0.005, 4.157, 7.887], [1.954, 8.508, 7.988], [0.003, 10.021, 8.142], [-1.947, 8.418, 8.144], [1.292, 5.214, 9.571], [-0.063, 11.518, 10.206], [2.025, 7.359, 10.16], [-1.968, 7.184, 10.319], [-1.416, 4.35, 10.782], [1.883, 3.748, 11.49], [0.082, 10.139, 12.318], [0.202, 7.188, 12.66], [0.173, 4.319, 13.107], [0.21, 1.519, 13.289], [-1.84, 4.326, 15.1], [2.373, 4.356, 14.917], [-1.538, 7.186, 15.041], [0.461, 1.513, 17.126], [0.535, 7.08, 17.036], [2.664, 4.279, 18.877], [-1.43, 4.285, 19.272], [0.708, 1.511, 21.068], [0.692, 7.042, 21.052]]}}, {"contact_face": "(110)", "contact_strains_percent": [1.9, 1.9], "area_angstrom2": 68.4, "formula": "Al35As41Ca21", "electron_barrier_eV": 0.51, "hole_barrier_eV": 1.48, "interface_energy_J_per_m2": -1.88, "rough_electron_barriers_at_the_semiconductors_upper_and_lower_faces_from_the_field_in_its_middle_eV": [0.43, 0.59], "depth_of_the_deepest_atom_whose_bonding_differs_from_the_bulks_angstrom": 4.1, "k_mesh": [4, 4, 1], "largest_force_eV_per_angstrom": 0.084, "relaxation_settled": true, "thickest_mixed_layer_angstrom": 5.5, "contact_atoms": 21, "contact_atoms_over_3.6_angstrom_from_the_semiconductors": 0, "structure_from_the_learned_potential": {"lattice_angstrom": [[4.014, 5.676, 0.0], [-8.028, 5.676, 0.0], [-3.459, 1.714, 35.97]], "species": ["As", "Ca", "Al", "As", "As", "Ca", "Ca", "Ca", "Ca", "Ca", "Ca", "As", "As", "As", "Al", "Al", "As", "Al", "As", "Al", "As", "Al", "Al", "As", "Al", "As", "Al", "As", "Al", "As", "Al", "As", "Al", "As", "Al", "As", "Al", "As", "Al", "As", "Al", "As", "Al", "As", "Al", "As", "Al", "As", "Al", "As", "Al", "As", "Al", "As", "Al", "As", "Al", "As", "Al", "As", "Al", "As", "Al", "As", "As", "Al", "As", "As", "Al", "Al", "Al", "Al", "As", "As", "Al", "Ca", "As", "As", "Al", "Al", "Ca", "As", "Ca", "As", "Ca", "Ca", "Ca", "Ca", "Ca", "As", "As", "Ca", "Ca", "Ca", "Ca", "Ca", "Ca"], "cartesian_positions_angstrom": [[-1.83, 1.765, -14.841], [2.981, 4.705, -14.093], [-2.2, 4.192, -13.969], [-6.39, 5.523, -13.477], [0.22, 4.55, -13.018], [-3.837, 6.837, -12.928], [0.192, 7.409, -12.509], [0.031, 1.851, -12.246], [-6.038, 4.561, -10.691], [-1.976, 4.552, -10.615], [1.901, 4.468, -10.526], [-1.976, 7.393, -10.47], [-5.904, 7.34, -10.146], [-1.995, 1.652, -10.208], [0.057, 1.033, -8.953], [-0.067, 6.609, -9.028], [-4.055, 4.59, -8.246], [-1.698, 8.439, -8.064], [-3.938, 9.994, -8.141], [-5.974, 8.521, -7.972], [-0.072, 4.243, -8.124], [-2.44, 2.805, -7.949], [-4.014, 5.676, -6.021], [-2.007, 7.095, -6.021], [-8.028, 5.676, -6.021], [-6.021, 7.095, -6.021], [0.0, 5.676, -6.021], [-2.007, 1.419, -6.021], [-2.007, 8.514, -4.014], [-4.014, 4.257, -4.014], [-6.021, 8.514, -4.014], [-4.014, 9.934, -4.014], [-2.007, 2.838, -4.014], [0.0, 4.257, -4.014], [-4.014, 5.676, -2.007], [-2.007, 7.095, -2.007], [0.0, 0.0, -2.007], [-6.021, 7.095, -2.007], [0.0, 5.676, -2.007], [-2.007, 1.419, -2.007], [-2.007, 8.514, 0.0], [-4.014, 4.257, 0.0], [-6.021, 8.514, 0.0], [-4.014, 9.934, 0.0], [-2.007, 2.838, 0.0], [0.0, 4.257, 0.0], [-4.014, 5.676, 2.007], [-2.007, 7.095, 2.007], [-8.028, 5.676, 2.007], [-6.021, 7.095, 2.007], [0.0, 5.676, 2.007], [-2.007, 1.419, 2.007], [-2.007, 8.514, 4.014], [-4.014, 4.257, 4.014], [2.007, 2.838, 4.014], [-4.014, 9.934, 4.014], [-2.007, 2.838, 4.014], [0.0, 4.257, 4.014], [-4.014, 5.676, 6.021], [-2.007, 7.095, 6.021], [-8.028, 5.676, 6.021], [-6.021, 7.095, 6.021], [0.0, 5.676, 6.021], [-2.007, 1.419, 6.021], [-0.032, 4.359, 8.02], [-2.006, 2.906, 7.963], [-4.03, 9.913, 8.163], [-4.031, 4.266, 8.137], [-2.019, 8.485, 8.061], [1.798, 2.735, 8.065], [-7.33, 6.323, 9.458], [0.177, 5.785, 10.011], [-1.747, 1.547, 9.982], [-2.051, 7.096, 10.165], [-3.539, 4.993, 10.511], [-4.921, 8.12, 10.946], [-5.917, 5.468, 11.452], [0.536, 4.254, 11.841], [-1.847, 3.32, 11.807], [-1.802, 8.645, 12.162], [3.135, 5.69, 12.252], [-4.0, 8.997, 13.765], [-0.244, 6.419, 13.816], [-1.739, 2.086, 14.019], [-5.488, 4.837, 14.353], [1.099, 2.855, 14.31], [-3.588, 7.576, 16.272], [3.117, 5.662, 15.965], [-2.194, 3.69, 16.386], [0.376, 4.9, 16.274], [-6.27, 6.628, 16.478], [1.129, 3.031, 18.433], [-0.345, 6.689, 18.28], [-5.544, 4.717, 18.464], [-2.402, 3.653, 20.392], [-3.563, 7.561, 20.214], [3.406, 5.67, 20.546]]}, "structure_relaxed_in_r2scan": {"lattice_angstrom": [[4.014, 5.676, 0.0], [-8.028, 5.676, 0.0], [-3.409, 1.776, 35.92]], "species": ["As", "Ca", "Al", "As", "As", "Ca", "Ca", "Ca", "Ca", "Ca", "Ca", "As", "As", "As", "Al", "Al", "As", "Al", "As", "Al", "As", "Al", "Al", "As", "Al", "As", "Al", "As", "Al", "As", "Al", "As", "Al", "As", "Al", "As", "Al", "As", "Al", "As", "Al", "As", "Al", "As", "Al", "As", "Al", "As", "Al", "As", "Al", "As", "Al", "As", "Al", "As", "Al", "As", "Al", "As", "Al", "As", "Al", "As", "As", "Al", "As", "As", "Al", "Al", "Al", "Al", "As", "As", "Al", "Ca", "As", "As", "Al", "Al", "Ca", "As", "Ca", "As", "Ca", "Ca", "Ca", "Ca", "Ca", "As", "As", "Ca", "Ca", "Ca", "Ca", "Ca", "Ca"], "cartesian_positions_angstrom": [[-1.912, 1.768, -14.794], [2.863, 4.637, -14.204], [-2.242, 4.192, -13.952], [-6.57, 5.347, -13.39], [0.14, 4.614, -12.961], [-4.019, 6.778, -12.87], [0.148, 7.452, -12.488], [-0.004, 1.866, -12.318], [-6.002, 4.563, -10.614], [-1.965, 4.565, -10.596], [1.934, 4.481, -10.559], [-1.964, 7.4, -10.424], [-5.959, 7.367, -10.229], [-1.976, 1.633, -10.201], [0.053, 0.996, -8.913], [-0.047, 6.642, -9.019], [-4.044, 4.561, -8.226], [-1.745, 8.444, -8.05], [-3.97, 9.937, -8.118], [-6.051, 8.447, -8.024], [-0.067, 4.274, -8.13], [-2.353, 2.819, -7.961], [-4.014, 5.676, -6.021], [-2.007, 7.095, -6.021], [-8.028, 5.676, -6.021], [-6.021, 7.095, -6.021], [0.0, 5.676, -6.021], [-2.007, 1.419, -6.021], [-2.007, 8.514, -4.014], [-4.014, 4.257, -4.014], [-6.021, 8.514, -4.014], [-4.014, 9.934, -4.014], [-2.007, 2.838, -4.014], [0.0, 4.257, -4.014], [-4.014, 5.676, -2.007], [-2.007, 7.095, -2.007], [0.0, 0.0, -2.007], [-6.021, 7.095, -2.007], [0.0, 5.676, -2.007], [-2.007, 1.419, -2.007], [-2.007, 8.514, 0.0], [-4.014, 4.257, 0.0], [-6.021, 8.514, 0.0], [-4.014, 9.934, 0.0], [-2.007, 2.838, 0.0], [0.0, 4.257, 0.0], [-4.014, 5.676, 2.007], [-2.007, 7.095, 2.007], [-8.028, 5.676, 2.007], [-6.021, 7.095, 2.007], [0.0, 5.676, 2.007], [-2.007, 1.419, 2.007], [-2.007, 8.514, 4.014], [-4.014, 4.257, 4.014], [2.007, 2.838, 4.014], [-4.014, 9.934, 4.014], [-2.007, 2.838, 4.014], [0.0, 4.257, 4.014], [-4.014, 5.676, 6.021], [-2.007, 7.095, 6.021], [-8.028, 5.676, 6.021], [-6.021, 7.095, 6.021], [0.0, 5.676, 6.021], [-2.007, 1.419, 6.021], [-0.034, 4.376, 8.023], [-2.006, 2.909, 7.973], [-4.037, 9.92, 8.152], [-4.036, 4.268, 8.121], [-2.024, 8.479, 8.079], [1.792, 2.75, 8.064], [-7.328, 6.296, 9.492], [0.187, 5.801, 10.031], [-1.724, 1.539, 9.981], [-2.055, 7.087, 10.165], [-3.542, 4.984, 10.511], [-4.924, 8.107, 10.958], [-5.896, 5.442, 11.469], [0.526, 4.26, 11.833], [-1.82, 3.317, 11.822], [-1.848, 8.612, 12.208], [3.116, 5.676, 12.304], [-4.005, 8.953, 13.672], [-0.27, 6.406, 13.911], [-1.756, 2.101, 14.02], [-5.4, 4.742, 14.447], [1.126, 2.806, 14.286], [-3.55, 7.614, 16.207], [3.138, 5.72, 16.095], [-2.162, 3.737, 16.401], [0.464, 4.794, 16.247], [-6.22, 6.62, 16.465], [1.138, 3.008, 18.418], [-0.342, 6.702, 18.079], [-5.531, 4.711, 18.431], [-2.406, 3.56, 20.299], [-3.567, 7.579, 20.146], [3.382, 5.792, 20.404]]}}], "notes_on_the_results": {"notes": ["in cells 1 and 2 the two interfaces together are rich in the semiconductor's anions, as the search could choose among a face's endings and add atoms; a real contact with fewer to draw on could have another barrier", "in cell 2 none of the contact's atoms is clear of the semiconductor's, so the Fermi level is the reacted layer's, which needn't be a metal", "at electron barriers under 0.04 eV the Fermi level is inside r²SCAN's own conduction band, whose electrons may hold the barrier up", "in all of its cells the two crystals have mixed, so the interface isn't abrupt: the barrier there is that of the mixed layer found, and not of the contact's own crystal and face, and the interface energy includes the heat of that reaction, as far as this thin cell and short search let it go", "the search could add or remove atoms at the chemical potentials given, as if from a reservoir, and the interface energy includes what that gained; had the two crystals been their only source, with pure elements left over, the same cells would give −1.46 J/m², or less if those elements reacted in turn"]}, "run_times": ["structure search with the learned potential PET-MAD, 4 runs (67 to 138 atoms): 198 to 426 s each on 16 vCPUs (AMD EPYC, Intel Xeon).", "r²SCAN relaxation in our DFT code, 2 runs (67 to 97 atoms): 42 to 92 s each on 16 vCPUs (AMD EPYC).", "r²SCAN single point in our DFT code (67 atoms): 103 s on 16 vCPUs (AMD EPYC).", "r²SCAN single point in our DFT code (97 atoms): 174 s on 16 vCPUs (Intel Xeon)."]}